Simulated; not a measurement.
{"material": "amorphous SiO₂/largely crystalline HfO₂ with an oxide layer of 75% Cs and 25% Mg", "family": "dipole layers between amorphous silica and largely crystalline hafnia", "design": {"dopant": "Cs", "codopant": "Mg", "share": 25}, "added_cations_1e14_per_cm2": {"Cs": 5.44, "Mg": 1.81}, "method": "Learned potentials made this structure. NEP89 quenched the two films, and PET-MAD relaxed them, and then, with every mass set to 25 u, melted the middle of the stack at 5000 K, held it at 3200 K for 4.5 ps, cooled it to 1400 K in 9 ps and then to 100 K, and relaxed it. r²SCAN at 500 eV (PAW, Γ point, dipole correction) then relaxed it for up to 12 steps, towards 0.12 eV/Å. Atoms tagged 0 stayed where the potentials put them, and those tagged 2 moved as one body. The undoped stacks' and crystalline oxides' values were calculated beforehand in the DFT code, with the same PAW files. A threshold shift is the vacuum step of a blank, which is the same stack with a layer of HfO₂, less this stack's.", "check_against_measurements": "This method missed its check: for six elements, differences between mean shifts were 0.32 V off, where 0.25 was allowed and predicting no change gives 0.44. That supports a large change's direction, and not its size. The other quantities are unchecked. No measured shift was compared for Cs.", "limits": "There is no silicon channel, gate metal or fixed charge, and the layer was put at the interface by hand. The potentials have no explicit long-range electrostatics. PET-MAD's energies favour large dipoles more than r²SCAN's do, so it probably exaggerates differences between layers. The slab's free faces can set its gap. The melt's height is fixed by an assumed volume for each oxide, which the added thickness mostly repeats.", "note": "This is one small glass. Its step scatters from glass to glass by 0.6 to 1.2 V, depending on the layer, so only the mean of many is a prediction. A state's shares are as the DFT code divides it among the atoms, and another division would give other shares.", "zero_of_the_shifts": "The blank only adds HfO₂ to HfO₂, which should shift nothing, yet its vacuum step lies 0.26 ± 0.05 V from that of the stack with no layer, for an unknown cause. So the zero of these shifts is unsure by about that much, and those from the blank were mostly more negative than the measured ones.", "threshold_shift_of_all_cells_V": {"mean": -1.752, "standard_error": 0.116, "cells": 122, "mean_from_the_stack_with_no_layer": -1.481}, "r2SCAN": {"vacuum_step_hafnia_less_silica_eV": 2.136, "slab_gap_eV": 1.871, "highest_filled_state_shares": {"Si": 0.0, "O": 0.94, "Hf": 0.05, "Mg": 0.0, "Cs": 0.01}, "lowest_empty_state_shares": {"Si": 0.35, "O": 0.63, "Hf": 0.0, "Mg": 0.0, "Cs": 0.01}, "threshold_shift_V": -3.377, "largest_force_left_eV_per_angstrom": 0.497, "dopants": {"Cs": {"effective_coordination_number": 5.91, "oxygen_bond_angstrom": 3.097, "share_of_its_oxygens_on_Si": 0.64, "share_of_its_oxygens_on_Hf": 0.36}, "Mg": {"effective_coordination_number": 3.69, "oxygen_bond_angstrom": 1.982, "share_of_its_oxygens_on_Si": 0.38, "share_of_its_oxygens_on_Hf": 0.62}}, "Si_O_Si_bridges": 46, "oxygens_on_one_Si": 4, "O_O_bonds": 0}, "structure_from_the_learned_potentials": {"cell_angstrom": [10.5, 10.5, 30.0], "elements": "Si Si O O O O Si Si O Si Si Si O O Si O O O O O Si Si Si O Si Si O O Si Si O Si O O O O O Si Si O O O O O O O O O O O Si O Si O O O Si O O O Si O O O O O O O O Si Si O O O O O Hf Hf Hf O O O Hf O O O O O Hf O Hf O Hf O O O O Hf O O Hf O Hf Hf Hf O O Hf Hf O Hf O O O O O Hf O O O O O Hf Hf Hf O Hf O Hf O O O O O O Hf O O O O O Hf O Hf Mg O Cs O Mg Cs O O Cs Cs Cs O Cs", "tags": "1110111010001000001010101001111100010000111001100100101001011110011001011121111112121222212121211222122211121122221211122121211222111122222211211111111111111", "positions_angstrom": [[1.613, 0.361, 12.328], [8.23, 1.006, 9.31], [0.052, 3.816, 9.544], [2.651, 1.291, 7.336], [2.274, 9.638, 13.129], [9.47, 7.734, 12.173], [3.18, 8.384, 12.658], [8.625, 1.405, 6.226], [6.901, 7.581, 12.973], [2.862, 2.906, 7.266], [1.826, 6.92, 8.619], [10.411, 3.842, 6.177], [2.58, 6.927, 12.983], [6.499, 3.457, 7.5], [7.624, 4.631, 7.544], [4.256, 3.054, 6.345], [7.015, 5.874, 6.72], [8.949, 10.359, 5.804], [7.93, 9.918, 12.347], [7.37, 8.236, 5.678], [9.091, 0.501, 12.011], [3.783, 0.12, 7.374], [1.723, 4.119, 9.697], [3.461, 9.398, 6.342], [8.038, 8.245, 11.955], [7.291, 8.768, 8.884], [8.755, 1.414, 7.87], [0.279, 3.47, 13.08], [9.127, 3.48, 12.939], [8.883, 3.916, 9.985], [8.6, 1.939, 12.594], [3.302, 5.865, 14.058], [2.096, 7.242, 5.473], [6.136, 8.044, 7.994], [7.091, 1.838, 5.74], [3.078, 6.287, 15.554], [9.135, 4.276, 7.09], [0.604, 6.722, 5.96], [6.324, 7.329, 6.531], [3.176, 3.6, 8.725], [2.26, 1.758, 12.892], [0.05, 0.301, 12.665], [7.974, 2.517, 9.911], [7.843, 4.937, 9.108], [9.776, 2.42, 5.595], [7.379, 8.12, 10.376], [1.586, 8.392, 9.283], [1.421, 3.504, 6.76], [3.222, 7.095, 7.796], [8.833, 4.327, 11.543], [3.409, 7.758, 6.318], [8.639, 8.682, 7.925], [5.616, 7.484, 13.981], [4.869, 7.239, 5.809], [3.482, 8.553, 11.044], [10.0, 7.893, 5.696], [8.78, 8.806, 6.277], [1.987, 0.166, 10.735], [7.026, 10.352, 9.132], [8.483, 4.017, 14.26], [1.84, 3.347, 12.724], [4.601, 8.645, 13.358], [2.172, 3.602, 11.147], [5.224, 0.85, 7.149], [3.758, 9.966, 8.835], [2.749, 4.354, 13.606], [1.936, 5.727, 9.688], [0.204, 5.249, 5.34], [0.657, 6.54, 7.578], [2.669, 9.413, 9.928], [5.748, 2.313, 6.628], [9.3, 0.436, 10.384], [1.083, 9.456, 20.971], [6.007, 2.387, 20.91], [7.995, 2.414, 24.655], [2.091, 2.489, 17.047], [7.79, 5.911, 18.882], [5.187, 4.282, 20.528], [5.081, 7.522, 20.39], [3.58, 3.927, 19.411], [1.101, 4.344, 19.025], [2.745, 5.918, 24.648], [10.321, 7.692, 20.452], [10.437, 2.417, 24.598], [3.139, 9.232, 17.341], [7.997, 5.912, 24.65], [2.738, 9.418, 24.652], [10.39, 7.669, 22.641], [9.141, 7.666, 24.227], [3.85, 5.938, 21.013], [6.554, 9.414, 23.127], [9.062, 7.884, 18.783], [9.142, 0.663, 24.229], [1.079, 5.937, 21.06], [7.668, 4.16, 22.838], [4.014, 6.861, 18.671], [6.54, 7.682, 18.954], [3.889, 0.665, 24.228], [5.141, 0.664, 22.643], [7.67, 0.661, 22.841], [2.161, 2.475, 18.928], [5.141, 7.663, 22.64], [3.889, 7.667, 24.224], [3.891, 4.166, 24.229], [10.202, 0.673, 20.491], [3.913, 9.212, 20.383], [6.457, 4.222, 18.982], [1.305, 5.919, 23.121], [7.747, 9.372, 19.398], [6.403, 5.929, 20.958], [6.555, 5.913, 23.126], [7.669, 7.665, 22.839], [5.141, 4.164, 22.644], [10.392, 0.665, 22.642], [9.072, 9.404, 20.873], [10.438, 5.918, 24.594], [2.49, 5.818, 19.565], [5.74, 7.755, 15.528], [3.554, 1.033, 19.379], [2.419, 7.669, 22.833], [2.42, 0.668, 22.836], [1.03, 0.602, 18.91], [6.554, 2.411, 23.128], [7.663, 2.392, 18.93], [1.302, 9.418, 23.122], [1.05, 2.409, 20.91], [5.092, 0.495, 20.496], [10.433, 9.418, 24.597], [1.306, 2.417, 23.124], [2.744, 2.418, 24.653], [8.864, 0.542, 18.854], [6.368, 9.347, 21.0], [8.969, 4.016, 18.796], [8.985, 2.363, 20.666], [5.18, 9.414, 24.595], [9.142, 4.162, 24.225], [5.186, 2.414, 24.601], [5.187, 5.918, 24.6], [7.99, 9.414, 24.66], [2.42, 4.167, 22.838], [1.416, 7.622, 19.122], [10.146, 4.121, 20.46], [10.392, 4.163, 22.639], [2.38, 9.532, 19.089], [4.096, 7.577, 16.804], [9.143, 5.944, 20.473], [8.759, 7.92, 15.524], [4.896, 6.016, 13.62], [7.773, 4.074, 16.076], [4.715, 1.028, 16.435], [8.008, 5.734, 16.956], [7.591, 2.416, 16.972], [5.234, 5.789, 10.508], [5.33, 0.974, 11.912], [0.593, 4.856, 16.278], [6.36, 0.507, 18.972], [10.381, 0.903, 16.26]]}, "structure_after_r2SCAN": {"cell_angstrom": [10.5, 10.5, 30.0], "elements": "Si Si O O O O Si Si O Si Si Si O O Si O O O O O Si Si Si O Si Si O O Si Si O Si O O O O O Si Si O O O O O O O O O O O Si O Si O O O Si O O O Si O O O O O O O O Si Si O O O O O Hf Hf Hf O O O Hf O O O O O Hf O Hf O Hf O O O O Hf O O Hf O Hf Hf Hf O O Hf Hf O Hf O O O O O Hf O O O O O Hf Hf Hf O Hf O Hf O O O O O O Hf O O O O O Hf O Hf Mg O Cs O Mg Cs O O Cs Cs Cs O Cs", "tags": "1110111010001000001010101001111100010000111001100100101001011110011001011121111112121222212121211222122211121122221211122121211222111122222211211111111111111", "positions_angstrom": [[1.863, 0.196, 12.374], [8.252, 0.97, 9.321], [0.021, 3.833, 9.486], [2.651, 1.291, 7.336], [2.72, 9.566, 13.159], [9.802, 7.625, 11.492], [3.576, 8.263, 12.666], [8.625, 1.405, 6.226], [7.376, 7.106, 12.654], [2.862, 2.906, 7.266], [1.826, 6.92, 8.619], [10.411, 3.842, 6.177], [2.884, 6.871, 13.127], [6.499, 3.457, 7.5], [7.624, 4.631, 7.544], [4.256, 3.054, 6.345], [7.015, 5.874, 6.72], [8.949, 10.359, 5.804], [8.187, 9.629, 12.295], [7.37, 8.236, 5.678], [9.336, 0.21, 11.924], [3.783, 0.12, 7.374], [1.687, 4.093, 9.667], [3.461, 9.398, 6.342], [8.328, 8.034, 11.684], [7.291, 8.768, 8.884], [8.755, 1.414, 7.87], [0.353, 3.439, 13.146], [9.212, 3.231, 12.948], [8.883, 3.89, 10.011], [8.923, 1.681, 12.459], [3.679, 5.604, 13.883], [2.096, 7.242, 5.473], [6.136, 8.044, 7.994], [7.091, 1.838, 5.74], [3.776, 5.678, 15.442], [9.135, 4.276, 7.09], [0.604, 6.722, 5.96], [6.324, 7.329, 6.531], [3.176, 3.6, 8.725], [2.302, 1.662, 12.935], [0.296, -0.056, 12.578], [8.006, 2.479, 9.915], [7.843, 4.937, 9.108], [9.776, 2.42, 5.595], [7.4, 8.023, 10.282], [1.649, 8.372, 9.315], [1.421, 3.504, 6.76], [3.222, 7.095, 7.796], [8.877, 4.171, 11.6], [3.409, 7.758, 6.318], [8.639, 8.682, 7.925], [6.101, 7.038, 13.642], [4.869, 7.239, 5.809], [3.638, 8.386, 11.013], [10.0, 7.893, 5.696], [8.78, 8.806, 6.277], [2.201, 0.076, 10.792], [7.026, 10.352, 9.132], [8.337, 3.482, 14.224], [1.871, 3.223, 12.656], [5.095, 8.32, 13.21], [2.06, 3.419, 11.055], [5.224, 0.85, 7.149], [3.758, 9.966, 8.835], [2.941, 4.218, 13.342], [1.942, 5.695, 9.663], [0.204, 5.249, 5.34], [0.657, 6.54, 7.578], [2.802, 9.322, 9.969], [5.748, 2.313, 6.628], [9.378, 0.31, 10.276], [2.891, 8.406, 20.676], [7.886, 1.341, 20.493], [9.851, 1.34, 24.335], [4.017, 1.333, 16.686], [9.57, 4.933, 18.72], [6.997, 3.217, 20.157], [6.852, 6.476, 20.061], [5.363, 2.862, 19.082], [2.864, 3.251, 18.676], [4.601, 4.844, 24.329], [12.127, 6.62, 20.177], [12.293, 1.342, 24.278], [4.474, 8.377, 17.038], [9.853, 4.838, 24.33], [4.594, 8.343, 24.333], [12.247, 6.595, 22.322], [10.998, 6.591, 23.908], [5.689, 4.861, 20.637], [8.411, 8.339, 22.808], [10.819, 6.776, 18.533], [10.998, -0.412, 23.91], [2.918, 4.834, 20.737], [9.524, 3.086, 22.519], [5.702, 5.88, 18.313], [8.295, 6.679, 18.647], [5.745, -0.409, 23.908], [6.997, -0.41, 22.324], [9.526, -0.413, 22.522], [3.97, 1.418, 18.572], [6.998, 6.589, 22.321], [5.745, 6.592, 23.905], [5.747, 3.092, 23.91], [11.981, -0.347, 20.236], [5.731, 8.161, 20.084], [8.111, 3.206, 18.45], [3.161, 4.844, 22.802], [9.552, 8.314, 19.125], [8.246, 4.838, 20.562], [8.411, 4.838, 22.807], [9.525, 6.591, 22.52], [6.997, 3.09, 22.325], [12.248, -0.409, 22.322], [10.893, 8.35, 20.574], [12.294, 4.843, 24.275], [4.266, 4.738, 19.233], [6.489, 7.049, 15.163], [5.33, -0.031, 19.136], [4.275, 6.595, 22.514], [4.276, -0.406, 22.517], [2.786, -0.386, 18.669], [8.41, 1.337, 22.808], [9.433, 1.298, 18.689], [3.158, 8.344, 22.803], [2.873, 1.373, 20.612], [6.899, -0.577, 20.206], [12.289, 8.344, 24.278], [3.162, 1.343, 22.805], [4.6, 1.343, 24.334], [10.628, -0.486, 18.575], [8.184, 8.284, 20.695], [10.645, 3.014, 18.629], [10.791, 1.305, 20.406], [7.036, 8.339, 24.276], [10.998, 3.088, 23.906], [7.042, 1.339, 24.282], [7.044, 4.843, 24.281], [9.846, 8.34, 24.341], [4.276, 3.093, 22.519], [3.192, 6.569, 18.857], [11.968, 3.06, 20.199], [12.248, 3.089, 22.32], [4.104, 8.547, 18.926], [5.141, 6.644, 16.563], [10.979, 4.901, 20.262], [9.529, 6.936, 15.136], [5.19, 5.698, 13.192], [8.694, 3.173, 16.323], [6.591, -0.44, 16.29], [9.602, 4.794, 16.765], [9.26, 1.38, 16.736], [5.188, 5.762, 10.19], [5.693, 2.163, 13.564], [1.7, 3.576, 16.193], [8.13, -0.608, 18.66], [12.332, -0.532, 16.068]]}, "run_times": ["melt and quench of 2 cells with the learned potential PET-MAD, 64 runs (157 atoms): 2,923 to 5,324 s each on 4 vCPUs (AMD EPYC, Intel Xeon).", "r²SCAN relaxation, 126 runs (157 atoms): 111 to 1,093 s each on 16 vCPUs (AMD EPYC, Intel Xeon).", "HSE06 single point, 4 runs (157 atoms): 379 to 848 s each on 16 vCPUs (AMD EPYC, Intel Xeon)."]}